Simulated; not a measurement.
{"formula": "Na5WO4N", "space_group": "Cmc2_1", "property": "large polarons", "method": {"name": "r²SCAN, by Fröhlich's model and Feynman's solution of it, from the band masses, the Born charges and the vibrations at Γ", "program": "dft", "known_error": "In our tests on six simple semiconductors and halides, the electrons' coupling lay within 20% of the value that follows from measurements in five (listed by Devreese, arXiv:cond-mat/0004497) and was half of it in CuCl (whose measured phonon we took from memory), and holes, edges of d or f bands and compounds of Pb, Bi or Po weren't tested."}, "notes": ["Spin–orbit coupling is left out. Where an edge is made of the levels of W, other than s levels, it can change that carrier's mass severalfold, and the other values change with the mass.", "Masses are in electron masses, at the polar phonons' energy from each band edge, and α is the Fröhlich coupling. The model leaves out short-range forces, which can trap a carrier whatever its α.", "Here k is in the reciprocal vectors of the cell that is given.", "The remaining notes are on the crystal's structure and ground state.", "In a wide-gap oxide of Ti, V, Nb, Ta, Mo or W, the gap in r²SCAN is typically 0 to 15% below the measured edge of absorption, by our tests."], "caution": "Some of these results are doubtful; see the notes after them.", "values": {"electron_frohlich_coupling": null, "electron_polaron_binding_meV": null, "electron_polaron_mass_m_e": null, "hole_frohlich_coupling": null, "hole_polaron_binding_meV": null, "hole_polaron_mass_m_e": null, "mean_longitudinal_polar_phonon_meV": 49}, "structure": {"cell": {"a": 9.808, "b": 5.758, "c": 10.557}, "sites": [["Na", "4a", 0, 0.0878, 0], ["Na", "8b", 0.1848, 0.1511, 0.2308], ["Na", "8b", 0.1919, 0.4816, 0.4799], ["W", "4a", 0, 0.2906, 0.7156], ["O", "8b", 0.1354, 0.2221, 0.8459], ["O", "8b", 0.1366, 0.1691, 0.6012], ["N", "4a", 0, 0.4057, 0.1859]], "relaxed_in": "r²SCAN", "starting_structure": "a calculated one from the Materials Project"}, "ground_state": {"method": "r²SCAN", "program": "dft", "energy_above_hull_meV_per_atom": 0, "magnetic_order": "none"}, "notes_on_the_results": {"notes": ["ε∞ is 3.00 and ε₀ is 9.19, and 1/ε∞ − 1/ε₀, as a mean over directions, is 0.224. The longitudinal polar modes that screen most lie between 17 and 89 meV. One mean stands for them only roughly.", "Electrons, at the zone-boundary point k = (1, 0, 0): the conductivity mass is 1.9, and α uses ⟨√m⟩² = 2.1. Summed over the polar modes, α is 5.71, and with a mean phonon of 49 meV the length √(ħ/2mω) is 6.1 Å. The polaron is bound by 308 meV, and its mass is 20. With the band's anisotropy, the coupling is taken to add to the polaron's mass as α = 6.63 would in a round band. By direction and band, the masses run from about 1.4 to 6.8 or more, so one mass stands for them only roughly. The polaron's binding and mass are unsure, since so strongly coupled a carrier may well trap itself and hop, which a large polaron's model doesn't describe. None of these numbers for the electrons counts as a value, since in r²SCAN another valley at Γ, or a flat stretch of the band, lies within 0.05 eV of their edge, and the model leaves that out.", "Holes, at Γ: the conductivity mass is 7.6, and α uses ⟨√m⟩² = 8.6. Summed over the polar modes, α is 11.52, and with a mean phonon of 49 meV the length √(ħ/2mω) is 3.0 Å. The polaron is bound by 823 meV, and its mass is 3400. With the band's anisotropy, the coupling is taken to add to the polaron's mass as α = 13.19 would in a round band. By direction and band, the masses run from about 4.6 to 20 or more, so one mass stands for them only roughly. The polaron's binding and mass are unsure, since so strongly coupled a carrier may well trap itself and hop, which a large polaron's model doesn't describe. None of these numbers for the holes counts as a value, since in r²SCAN another valley at a point near k = (0, 0.62, 0), or a flat stretch of the band, lies within 0.05 eV of their edge, and the model leaves that out."]}, "run_times": {"this_property": ["r²SCAN DFPT Γ-point phonons, permittivity and Born charges with their ground state (22 atoms, 32 k-points, further k-points of its own for the field's response): 43 s on 16 vCPUs (AMD EPYC).", "r²SCAN single point with band energies, 2 runs (22 atoms, 32 k-points, bands at 56 k-points): 13 to 14 s each on 16 vCPUs (AMD EPYC).", "r²SCAN single point with band energies, 5 runs (22 atoms, 32 k-points): from 10 s (bands at 4 k-points) to 14 s (bands at 7 k-points) on 4 vCPUs (AMD EPYC), summing to 58 s.", "Together these used 23 vCPU-minutes."]}}